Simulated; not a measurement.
{"formula": "Ca2BiVO6", "space_group": "Cmc2_1", "property": "refractive index and optical absorption", "method": {"name": "r²SCAN by independent particles, moved to HSE06's gap, without excitons, local fields, phonons or spin–orbit coupling", "program": "dft", "known_error": "In our tests on 54 crystals with direct gaps over 1.2 eV, it missed the refractive index measured below the gap by 3% on average, while Abbe numbers were about a quarter too high, and absorption near the edge was often only half the measured."}, "notes": ["If p, d or f levels of Bi form a band edge, spin–orbit coupling mixes them, which can brighten a weak or forbidden transition, though not one that parity forbids, and can shrink the spread between polarisations.", "The onsets share the error of HSE06's gap. In our tests on 35 oxides of early transition metals to which it gave over 4 eV, HSE06's gap was always wider than the measured one, mostly an edge of absorption, by 1.0 eV on average.", "Coordinates of k are in the reciprocal axes of the conventional cell."], "caution": "Some of these results are doubtful; see the notes after them.", "values": {"refractive_index_at_long_wavelengths": 2.01, "electronic_permittivity": 4.04, "refractive_index_at_589_nm": 2.06, "refractive_index_at_589_nm_by_polarisation": {"along a": 2.05, "along b": 2.02, "along c": 2.12}, "birefringence_at_long_wavelengths": 0.095, "birefringence_at_589_nm": 0.106, "abbe_number": 26, "onset_of_direct_absorption_at_1_per_μm_eV": 4.22, "onset_above_band_gap_eV": 0.01, "onset_of_direct_absorption_at_10_per_μm_eV": 5.09, "direct_absorption_at_589_nm_per_μm": 0, "efficiency_of_an_ideal_solar_cell_0.5_μm_thick_by_direct_absorption_percent": 0.0}, "structure": {"cell": {"a": 8.877, "b": 11.937, "c": 5.545}, "sites": [["Ca", "8b", 0.1965, 0.1064, 0], ["Bi", "4a", 0, 0.4099, 0.0139], ["V", "4a", 0, 0.1836, 0.4523], ["O", "4a", 0, 0.0534, 0.3216], ["O", "4a", 0, 0.1825, 0.7621], ["O", "8b", 0.1525, 0.496, 0.7532], ["O", "8b", 0.1559, 0.2475, 0.3343]], "relaxed_in": "r²SCAN", "starting_structure": "a calculated one from the Materials Project"}, "ground_state": {"method": "r²SCAN", "program": "dft", "energy_above_hull_meV_per_atom": 0, "magnetic_order": "none"}, "notes_on_the_results": {"notes": ["Every transition is moved up by 0.91 eV, which makes the least direct gap 4.22 eV, as in HSE06. That is also its band gap, to within 0.02 eV.", "The transition across r²SCAN's least direct gap, at the zone-boundary point k = (0.5, 0.5, 0), is weak: its Kane energy 2|p|²/m is 0.21 eV, as a mean over polarisations (0.00 along a, 0.00 along b and 0.63 along c). The first transition at that point whose mean Kane energy is 1 eV or more lies 1.16 eV higher.", "Some polarisation reaches 1 per μm at 4.22 eV, and at 4.34 eV all of them do, a spread of 0.13 eV. By axis, it is first reached at 4.34 eV along a, 4.29 eV along b and 4.22 eV along c.", "Up to 11 eV, the mean ε₂, smoothed, has peaks of 0.71 at 4.4 eV, 3.7 at 6.1 eV, 6.1 at 7.7 eV and 6.2 at 8.6 eV.", "Spin–orbit coupling, which is left out, narrows the least direct gap by 0.17 eV, and may move the onsets by as much.", "The remaining notes are on the crystal's structure and ground state.", "Without spin–orbit coupling, a wide gap in r²SCAN of an oxide of Bi is typically within about 10% of the measured edge of absorption."]}, "run_times": {"this_property": ["HSE06 single point with band energies (20 atoms, 36 k-points, bands at 4 k-points): 42 s on 16 vCPUs (AMD EPYC).", "r²SCAN single point with independent-particle optics, 2 runs (20 atoms, 75 k-points): 40 s (1 k-point for the optics, 63 empty bands) and 7.4 min (93 empty bands) on 4 vCPUs (AMD EPYC).", "Together these used 43 vCPU-minutes."]}}